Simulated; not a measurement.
{"formula": "C12H10O16Tb2", "space_group": "P-1", "property": "effective masses", "method": {"name": "r²SCAN+rVV10 without spin–orbit coupling or phonons, as the bare bands' conductivity masses, averaged over each edge's carriers at 300 K", "program": "Our DFT code and BoltzTraP2 26.3.1"}, "notes": ["A carrier's mass is the harmonic mean over directions.", "The distance to the next band is the least at one k-point, among the states within 0.1 eV of the edge.", "Real 4f levels, which are left out, can lie within the gap, and then take the place of a band edge.", "Values are capped at 50 mₑ. A heavier mass is only rough, and the interpolation's noise can make it far too light.", "Coordinates of k are in the reciprocal axes of the conventional cell.", "The remaining notes are on the crystal's structure and ground state.", "Tb is calculated as trivalent, with its 4f electrons held in the core, so their moment and levels are left out. Its PAW file is pslibrary's, regenerated with an added f projector that was set by agreement with VASP.", "Tb's filled 4f level can really lie above the anions' bands, and narrow the gap greatly.", "The gap in r²SCAN+rVV10 is usually too narrow, unless a real 4f level lies inside it."], "caution": "Some of these results are doubtful; see the notes after them.", "structure": {"cell": {"a": 6.021, "b": 8.557, "c": 8.891, "alpha": 110.44, "beta": 111.49, "gamma": 90.73}, "sites": [["Tb", "2i", 0.194, 0.1465, 0.3134], ["H", "2i", 0.0155, 0.163, 0.6005], ["H", "2i", 0.1716, 0.7738, 0.5361], ["H", "2i", 0.2882, 0.8643, 0.9708], ["H", "2i", 0.2499, 0.518, 0.1703], ["H", "2i", 0.3133, 0.7759, 0.7888], ["C", "2i", 0.1808, 0.2068, 0.9353], ["C", "2i", 0.3521, 0.3558, 0.9697], ["C", "2i", 0.3627, 0.5104, 0.0975], ["C", "2i", 0.3871, 0.5355, 0.5097], ["C", "2i", 0.4918, 0.3446, 0.8715], ["C", "2i", 0.4925, 0.8198, 0.2585], ["O", "2i", 0.0228, 0.8229, 0.5107], ["O", "2i", 0.0413, 0.1227, 0.7783], ["O", "2i", 0.1796, 0.1732, 0.0611], ["O", "2i", 0.2017, 0.8188, 0.8434], ["O", "2i", 0.1907, 0.439, 0.4263], ["O", "2i", 0.4174, 0.9346, 0.2023], ["O", "2i", 0.46, 0.1703, 0.589], ["O", "2i", 0.4237, 0.6895, 0.6094]], "relaxed_in": "r²SCAN+rVV10", "starting_structure": "a measured one from the Crystallography Open Database"}, "values": {"electron_mass_mₑ": 6.9, "electron_masses_by_direction_mₑ": {"at 20° from [10−1]": 3.5, "at 14° from [101]": 10, "at 14° from the normal to the ac plane": 23}, "electron_density_of_states_mass_mₑ": 6.8, "effective_density_of_conduction_states_at_300_K_per_cm3": 4.4e+20, "conduction_bottom_at": "zone-boundary point k = (0, 0.5, 0)", "distance_to_the_next_conduction_band_eV": 0.15, "hole_mass_mₑ": 4.5, "hole_masses_by_direction_mₑ": {"at 5° from a": 1.9, "at 11° from [111]": 8.2, "at 12° from [1−11]": "over 50"}, "hole_density_of_states_mass_mₑ": 7.3, "effective_density_of_valence_states_at_300_K_per_cm3": 5e+20, "valence_top_at": "zone-boundary point k = (0.5, −0.5, 0)", "distance_to_the_next_valence_band_eV": 0.0}, "ground_state": {"method": "r²SCAN+rVV10", "program": "our DFT code", "energy_above_hull_meV_per_atom": 86, "magnetic_order_without_4f_moments": "none"}, "notes_on_the_results": {"notes": ["Holes, whose edge lies at the zone-boundary point k = (0.5, −0.5, 0): 1.90 mₑ at 5° from a, 8.22 at 11° from [111] and 73 at 12° from [1−11], with a harmonic mean of 4.53. Their density-of-states mass, with all bands and valleys, is 7.33 mₑ. At the edge's own wavevector, the next band lies 0.10 eV lower. Among the states within 0.1 eV of the edge, that vertical distance falls to zero.", "HSE06 puts the valence top at zone-boundary point k = (0.5, 0, −0.5), so the holes' masses may differ from these."], "on_the_method": {"known_error": "We have no test on bands as narrow as its electrons' and holes', whose masses depend strongly on the functional, and whose real carriers often hop as small polarons."}}, "run_times": {"this_property": ["Our DFT code, r²SCAN+rVV10 single point with band energies, 5 runs (40 atoms, 36 k-points): from 16 s (bands at 82 k-points) to 29 s (bands at 320 k-points) on 16 vCPUs (AMD EPYC), summing to 1.9 min.", "BoltzTraP2, band interpolation and Boltzmann transport (40 atoms, 6 bands, 506 irreducible k-points): 9 s on 4 vCPUs (AMD EPYC).", "Together these used 30 vCPU-minutes."]}}